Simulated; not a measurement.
{"formula": "Nb2CoB2", "space_group": "Cmmm", "property": "relaxed structure and formation energy", "method": {"name": "r²SCAN", "program": "dft", "known_error": "On magnetic metals in our tests, it missed measured formation enthalpies by 0.08 eV per atom and volumes by 2% on average. Its competing phases and elements may have used any of our builds. Put on one zero, their energies agreed within 0.13 meV per atom in nine of ten, but about one magnetic run in fifty ended in another state."}, "notes": ["A learned potential took the relaxation's first steps, and DFT finished it. No distortion of lower symmetry was looked for, except any that an order of spins or orbitals brings, so the crystal may be unstable against one.", "The hull is built from a list of measured and predicted phases of these elements, in the same method. Most of those were relaxed by a learned potential and then loosely by DFT, which in a few left the potential's cell as it was.", "In our tests the cohesive energies of 22 transition metals missed by 0.4 eV per atom on average, and a compound carries its elements' errors in proportion.", "The states at the Fermi level are averaged over about 0.1 eV.", "The formation energy is relative to bcc Nb, ferromagnetic fcc Co (lower in r²SCAN than its usual form) and α-rhombohedral B.", "r²SCAN puts the magnetic metals Cr, Fe and Co too low in energy beside many of their compounds, so one that has been made can seem unstable, most of all where that element is among its competing phases. In our tests, the formation energies of CoSb, Co₂P, Zr₂Co, HfCo₂, FeGe, FeSi and Cr₃Si lay about 0.1 to 0.2 eV per atom above measured ones, but those of Pt's alloys with Cr or Fe (CrPt₃, FePt, FePt₃ and Fe₃Pt) lay about as far below.", "r²SCAN can give a metal moments that are too large, or that the real one lacks, and can choose the wrong order."], "caution": "Some of these results are doubtful; see the notes after them.", "structure": {"cell": {"a": 3.066, "b": 11.369, "c": 3.273}, "sites": [["Nb", "4i", 0, 0.1356, 0], ["Co", "2c", 0.5, 0, 0.5], ["B", "4j", 0, 0.2912, 0.5]], "relaxed_in": "r²SCAN", "before_relaxation": {"source": "a calculated one from the Open Quantum Materials Database", "space_group": "Cmmm", "cell": {"a": 3.08, "b": 11.29, "c": 3.3}, "sites": [["Nb", "4i", 0, 0.1353, 0], ["Co", "2c", 0.5, 0, 0.5], ["B", "4j", 0, 0.2925, 0.5]]}}, "values": {"formation_energy_eV_per_atom": -0.663, "energy_above_hull_meV_per_atom": 18, "cohesive_energy_eV_per_atom": 6.66, "band_gap_eV": 0.0, "states_at_fermi_level_per_eV_per_atom": 0.31, "unenhanced_sommerfeld_coefficient_mJ_per_K2_per_mol_of_atoms": 0.73, "density_g_per_cm3": 7.75, "volume_Å3_per_atom": 11.41, "magnetic_order": "antiferromagnetic", "kind_of_order_is_decided_in_this_method": false, "net_moment_μB_per_formula_unit": 0.0, "dimensions_of_bonding": 3, "is_polar": false, "nearest_neighbours_Å": {"B–B": 1.8, "Co–B": 2.37, "Nb–B": 2.39}, "neighbours": {"Nb": "6 B (4 at 2.39 and 2 at 2.41 Å), 4 Co at 2.72 Å and 7 Nb at 3.02 to 3.27 Å", "Co": "2 B at 2.37 Å (180° apart), 8 Nb at 2.72 Å and 2 Co at 3.07 Å", "B": "2 B at 1.80 Å (117° apart), 1 Co at 2.37 Å and 6 Nb (4 at 2.39 and 2 at 2.41 Å)"}, "lowest_mixture_of_other_formulas": [{"formula": "NbB", "space_group": "Cmcm", "share_of_atoms": 0.8, "formation_energy_eV_per_atom": -0.851, "structure_is_from": "the Materials Project"}, {"formula": "Co", "share_of_atoms": 0.2}], "energy_above_that_mixture_meV_per_atom": 18}, "notes_on_the_results": {"notes": ["Another structure of this formula, one from Alexandria in space group Immm, lies 24 meV per atom above the crystal.", "The magnetic order is undecided, since the lowest states are too close to rank with confidence.", "A non-collinear magnetic order, of which none was calculated, is likely to be lower."]}, "run_times": {"relaxation_and_ground_state": ["The learned potential PET-OMat, first guess at the structure, which DFT may not use (5 atoms): 8 s on 4 vCPUs (Intel Xeon).", "r²SCAN single point, 9 runs: from 5 s (5 atoms, 540 k-points, light settings) to 25 s (10 atoms, 288 k-points, spin-polarised, light settings) on 4 vCPUs (Intel Xeon), summing to 2.4 min.", "r²SCAN single point, 7 runs (spin-polarised): from 10 s to 28 s (both of those: 20 atoms, 144 k-points, light settings) on 16 vCPUs, summing to 2.2 min.", "r²SCAN relaxation, 3 runs (spin-polarised): from 14 s (5 atoms, 672 k-points, 6 steps) to 34 s (10 atoms, 960 k-points, 4 steps) on 16 vCPUs (Intel Xeon), summing to 69 s.", "r²SCAN single point with band energies (20 atoms, 480 k-points, bands at 270 k-points, spin-polarised): 2.0 min on 16 vCPUs (Intel Xeon).", "Together these used 96 vCPU-minutes."]}}